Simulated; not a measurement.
{"formula": "Ag4Cl2F3", "space_group": "C2/c", "property": "altermagnetism and spin splitting", "method": {"name": "r²SCAN", "program": "dft", "known_error": "Its classing of a given order agreed with a second analysis for all 137 antiferromagnets in our tests, so it is as sure as the calculated order and structure."}, "notes": ["These values belong to the calculated collinear order, which may well not be the real one, and another order would have others.", "The remaining notes are on the crystal's structure and ground state.", "Without a U, r²SCAN can turn an insulating oxide or halide with moments into a metal.", "r²SCAN can give a metal moments that are too large, or that the real one lacks, and can choose the wrong order."], "caution": "The crystal's structure or ground state is in some doubt; see the notes after the results.", "values": {"is_altermagnet": false, "largest_spin_moment_within_a_sphere_μB": 0.22}, "structure": {"cell": {"a": 8.838, "b": 12.27, "c": 6.56, "beta": 90.8}, "sites": [["Ag", "8f", 0.1136, 0.1847, 0.4907], ["Ag", "8f", 0.1439, 0.3743, 0.0053], ["Cl", "8f", 0.1956, 0.4403, 0.3626], ["F", "4e", 0, 0.7016, 0.25], ["F", "8f", 0.1302, 0.2052, 0.1324]], "relaxed_in": "r²SCAN", "starting_structure": "a calculated one from the Alexandria database"}, "ground_state": {"method": "r²SCAN", "program": "dft", "energy_above_hull_meV_per_atom": 44, "magnetic_order": "antiferromagnetic", "kind_of_order_is_decided_in_this_method": false}, "notes_on_the_results": {"notes": ["In the calculated order, spins are opposed in all of the Ag2–Ag2 pairs at 3.58 Å and in all at 4.00 Å. An element's sites are numbered as they come in the structure. The real crystal's pattern can be another.", "It isn't an altermagnet, since an inversion takes one spin's atoms to the other's, which makes the two spins' bands the same at every k-point. None of the orders that were searched is one.", "The remaining notes are on the crystal's structure and ground state.", "The magnetic order is undecided, since the lowest states are too close to rank with confidence."]}}